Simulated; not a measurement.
{"formula": "KHoBeF6", "space_group": "P2_1/m", "property": "band gap under pressure", "method": {"name": "r²SCAN, from cells of slightly less and more volume with the shape and atoms relaxed, at 0 K", "program": "our DFT code", "known_error": "In our tests of r²SCAN on nine mostly stiff crystals without moments, the gap's dE/d ln V was on average 1.0 eV from the measured one and its dE/dP 7 meV per GPa, though a soft crystal's error per GPa can be many times that; none of those tests used our PAW files with 4f in the core."}, "notes": ["With 4f held in the core, the band edges are those of the other electrons, and the real crystal may have a 4f level between them.", "The remaining notes are on the crystal's structure and ground state.", "Ho is calculated as trivalent, with its 4f electrons held in the core, so their moment and levels are left out. Its PAW file is pslibrary's, regenerated with an added f projector that was set by agreement with VASP.", "The gap in r²SCAN is usually too narrow, but the 4f levels that are left out, above all Pr's and Tb's, can really lie inside a wide gap, and make the real one narrower still."], "values": {"gap_slope_with_pressure_meV_per_GPa": 85.3, "gap_slope_with_log_volume_eV": -4.33, "least_direct_gap_slope_with_log_volume_eV": -5.45, "hydrostatic_bulk_modulus_GPa": 50.7}, "structure": {"cell": {"a": 6.29, "b": 5.781, "c": 6.936, "beta": 112.89}, "sites": [["K", "2e", 0.0701, 0.25, 0.2078], ["Ho", "2e", 0.3867, 0.25, 0.8212], ["Be", "2e", 0.7668, 0.25, 0.5357], ["F", "2e", 0.5509, 0.25, 0.5856], ["F", "2e", 0.9878, 0.25, 0.7413], ["F", "4f", 0.2291, 0.5351, 0.5964], ["F", "4f", 0.3202, 0.5019, 0.0377]], "relaxed_in": "r²SCAN", "starting_structure": "a calculated one from the Materials Project"}, "ground_state": {"method": "r²SCAN", "program": "our DFT code", "energy_above_hull_meV_per_atom": 0, "band_gap_eV": 8.44, "magnetic_order_without_4f_moments": "none"}, "notes_on_the_results": {"notes": ["With 2% less and more volume (steps of 0.02 in ln V), and the shape and atoms relaxed, the pressure changes by +1.07 and −0.96 GPa, which is a bulk modulus of 50.7 GPa. Each 1% of volume changes a by 0.42%, b by 0.04% and c by 0.57%, and the angles too.", "The r²SCAN gap changes by +83 meV when squeezed and by −90 meV when stretched, so dE/d ln V is −4.33 eV and dE/dP is 85.3 meV per GPa.", "The least direct gap changes by +105 meV when squeezed and by −113 meV when stretched, so its dE/d ln V is −5.45 eV and its dE/dP is 107.5 meV per GPa."]}, "run_times": {"this_property": ["Our DFT code, r²SCAN relaxation in a fixed cell, 7 runs (18 atoms, 160 k-points): from 9 s (3 steps) to 26 s (5 steps) on 16 vCPUs (AMD EPYC), summing to 2.1 min.", "Our DFT code, r²SCAN single point with band energies, 3 runs (18 atoms): from 8 s (40 k-points, bands at 59 k-points) to 12 s (40 k-points, bands at 75 k-points) on 16 vCPUs (AMD EPYC), summing to 28 s.", "Together these used 41 vCPU-minutes."]}}